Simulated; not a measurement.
{"formula": "Ag6SiO4(SeO4)", "space_group": "I4_1/amd", "property": "point defect", "of": {"defect": "interstitial H"}, "method": {"name": "r²SCAN supercell at one k-point, searched from several starting structures in PBEsol, corrected for its size, and set against HSE06's band edges", "program": "VASP 6.6.1, with our DFT code for the band edges and the permittivity, and pydefect 0.10.1 for the correction", "known_error": "Hydrogen's levels were 0.07 eV from measured ones on average in eight semiconductors; formation energies were 0.5 eV off for Schottky and Frenkel pairs, nearly all in halides, and a like calculation of neutral oxygen vacancies was 0.8 eV off; those tests had no host whose gap r²SCAN closes."}, "notes": ["Charges from +1 to −1 were calculated, in a supercell of 64 atoms whose images lie 9.9 Å apart. There, at one mean-value k-point, away from Γ, VASP relaxed 13 defect structures with PBEsol, and then, with r²SCAN, the best at each charge that the defect held. A relaxation stops, often at its first step in the second functional, once it is predicted to gain under 4 meV more in the first or 8 meV in the second, and that gain is counted. One that runs out of steps may have up to 50 meV left. The size correction (after Kumagai and Oba) uses a static permittivity of 8.2 to 9.0 by axis, from our DFT code's perturbation theory with r²SCAN. That functional gives this crystal next to no gap, so the permittivity is a rough one, from a coarse k-mesh that avoids the points of high symmetry.", "Steam and hydrogen's other gaseous compounds are counted only as solids at 0 K, so in a crystal that hydrogen reduces easily the true formation energy is higher.", "The remaining notes are on the crystal's structure and ground state.", "r²SCAN puts Cu's and Ag's filled d levels too high, so such a compound's gap is typically 0.8 to 1.5 eV too narrow, and can close."], "caution": "Some of these results are doubtful; see the notes after them.", "values": {"host_band_gap_eV": 0.81, "stable_charges": [1, 0], "further_charges_may_be_stable": true, "transition_levels": [{"charges": "+1/0", "above_valence_band_eV": null, "below_conduction_band_eV": null}], "formation_energy_with_fermi_level_at_valence_band_top_eV": {"+1": 0.46, "0": null}, "formation_energy_with_fermi_level_in_mid_gap_eV": 0.87, "growth_for_these_energies": {"chemical_potentials_from_elements_at_0_K_eV": {"H": -1.33}, "in_equilibrium_with": ["solid Ag₃O from the Materials Project", "solid H₂O from the Materials Project", "solid SiO₂ from the Materials Project", "solid Ag₂SeO₃ from the Materials Project"]}}, "structure": {"origin_choice": 2, "cell": {"a": 7.024, "c": 18.122}, "sites": [["Ag", "8e", 0, 0.25, 0.111], ["Ag", "16f", 0.2022, 0, 0], ["Si", "4a", 0, 0.75, 0.125], ["Se", "4b", 0, 0.25, 0.375], ["O", "16h", 0, 0.057, 0.4268], ["O", "16h", 0, 0.0577, 0.8231]], "relaxed_in": "r²SCAN", "starting_structure": "a guess, made by putting other elements into another crystal's structure, and relaxing or resizing it with learned potentials"}, "ground_state": {"method": "r²SCAN", "program": "our DFT code", "energy_above_hull_meV_per_atom": 0, "magnetic_order": "none"}, "notes_on_the_results": {"notes": ["Aligned by the mean electrostatic potential, HSE06's valence-band top lies 0.68 eV below r²SCAN's, and its conduction-band bottom 0.12 eV above r²SCAN's, whose gap is 0.01 eV with the supercell's settings. Since its bands meet or nearly do, r²SCAN's edges needn't be the same states as HSE06's, so whatever rests on them is rough. Unless it is said below, a deep level stays put while those edges move, so its depth changes by that edge's shift.", "The level (+1/0) isn't settled: at a charge of 0, not every starting structure settled in the search for a distortion that traps its electron. It isn't known whether the defect can turn negative.", "At a charge of +1, it has 1 O at 1.00 Å.", "By these energies the crystal can't form from O₂ at 1000 K and 1 bar (−1.10 eV for O), so the growth that needs the least of that gas is taken, whether or not it is the best. From H₂ gas at 1000 K and 1 bar, whatever else that would form, H⁺ costs −0.16 eV with the Fermi level at the valence-band top.", "These further numbers aren't settled. With a calculated band mass of 0.88 free-electron masses, a hydrogen-like model would bind the electron at a charge of 0 by roughly 0.16 eV.", "These numbers aren't settled, and are only for information. With the Fermi level at the valence-band top, the formation energy came out at 1.11 eV or less at a charge of 0. A bound isn't a run's energy, but that of the next charge with a weakly bound carrier added.", "With the Fermi level at the valence-band top, the formation energy is 2.98 eV at a charge of −1. By these runs that charge is never stable, and in a larger cell the defect may not keep it.", "Only its likeliest places were calculated, so a lower one may have been missed. With so narrow a gap in r²SCAN the bands are far from parabolic, so the band mass is rough, and so is a shallow level's depth. Only the nearest neighbours are listed, so longer bonds may be left out."]}, "run_times": {"this_property": ["Our DFT code, r²SCAN single point (32 atoms, 32 k-points): 19 s on 4 vCPUs (AMD EPYC).", "Our DFT code, HSE06 single point, 2 runs (32 atoms, 32 k-points): 2.8 to 3.0 min each on 16 vCPUs (AMD EPYC).", "Our DFT code, HSE06 single point with band energies (32 atoms, 32 k-points, bands at 3 k-points): 2.7 min on 32 vCPUs (AMD EPYC).", "Our DFT code, r²SCAN single point with band energies (32 atoms, 75 k-points, bands at 4 k-points): 11 s on 16 vCPUs (AMD EPYC).", "Our DFT code, r²SCAN DFPT permittivity and Born charges with their ground state (32 atoms, 3×3×3 k-mesh): 12 min on 16 vCPUs (AMD EPYC).", "Our DFT code, r²SCAN DFPT Γ-point phonons with their ground state (32 atoms, 3×3×3 k-mesh): 43 min on 16 vCPUs (AMD EPYC).", "pydefect, finite-size charge corrections, 13 runs: 2 s each on 4 vCPUs (AMD EPYC), summing to 26 s.", "Its runs, timed or not, include those on the perfect crystal, and any on an element, but not those behind its hull of competing phases."]}}